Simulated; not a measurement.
{"reaction": "ZnMe(NHiPr) → ZnMe(NH2) + propene", "what": "Loss of an alkene from NHiPr in (isopropylamido)(methyl)zinc, in the gas", "ligands": {"Me": "methyl", "NHiPr": "isopropylamido", "NH2": "amido"}, "about": "Each species is calculated as one uncharged molecule in vacuum, in its lowest form found, whatever its form in a real solid, liquid or vapour. Molecules are chosen to fill series, and some have never been made.", "series": ["Loss of an alkene from X in ZnMeX, in the gas"], "method": {"program": "The DFT code, in Gaussian basis sets, with all electrons and scalar relativity (X2C).", "structures": "Shapes, conformers and spins were searched with the learned potential OrbMol-v2. The lowest few of each spin were then relaxed in PBE0-D3(BJ), which also gave the harmonic vibrations. That used x2c-TZVPPall on C and H, and the energies' basis on other atoms.", "energies": "Single points on those structures, each with a search for lower electronic states, in x2c-TZVPPall (quadruple zeta from K on) with added diffuse functions, and with no counterpoise correction. Open shells are unrestricted, and so is a singlet where that lowers it. Each species has the spin that is lowest in ωB97M-V, which is the main method. ωB97M(2) is a double hybrid.", "CCSD(T)": "On restricted Hartree–Fock orbitals, in x2c-TZVPPall, plus MP2's change on going to x2c-QZVPPall with added diffuse functions. Hf to Hg instead have cc-pwCVTZ-PP and cc-pwCVQZ-PP, with core potentials. The valence is correlated, with any shells just under it, and the rest is frozen. It isn't extrapolated to a complete basis.", "thermal_terms": "An ideal gas at 1 bar, of rigid rotors with PBE0-D3(BJ)'s unscaled harmonic vibrations. The entropy of modes under about 100 cm⁻¹ is damped by Grimme's formula. Only one conformer counts, so entropies and free energies of floppy molecules are rough. All the methods share these terms, and the spin–orbit shift.", "charges_and_bond_orders": "Intrinsic charges and spin populations come from the DFT code's own form of intrinsic atomic orbitals, and bond orders are Wiberg–Mayer indices in similar orbitals.", "spin_orbit_coupling": "Only degenerate radicals' first-order lowering is counted, from their PBE0 orbitals, or for a free atom from the DFT code's built-in PBE atom."}, "check_against_measurements": "This kind of step is unchecked, as the check had no such case. On 16 measured enthalpies of reductive elimination (of H2, CH4, SiH4 or a halogen, mostly from groups 13 and 14), ωB97M-V is off by a mean of 11 kJ/mol (3.7%), and passes the marks that were set beforehand.", "check_of_the_search": "Of 139 random reactions that were searched again, with 2.5 times the effort and other random starts, 0 of 263 species and 2 of 32 saddles came out over 4 kJ/mol lower. The largest fall in a barrier was 41 kJ/mol (13%). The reaction enthalpies moved by a mean of 0.1 kJ/mol (0.04%). That leaves out 1 whose repeat hadn't ended.", "products_less_reactants": {"enthalpy_at_298_K_kJ_per_mol": {"ωB97M-V": 61.9, "PBE0-D3(BJ)": 72.5, "r²SCAN-D4": 66.0, "ωB97M(2)": 66.5, "CCSD(T)": 64.7}, "agreement": "The 5 values agree on its sign. They span 11 kJ/mol, or 17% of ωB97M-V's.", "its_parts_kJ_per_mol": {"ωB97M-V electronic energy": 72.9, "spin–orbit shift": 0.0, "PBE0-D3(BJ) zero-point energy": -14.3, "heating to 298 K": 3.3}, "PBE0-D3(BJ)_entropy_at_298_K_J_per_mol_K": 165, "ωB97M-V_Gibbs_energy_at_1_bar_kJ_per_mol": {"298 K": 13, "500 K": -22, "700 K": -57}, "D3(BJ)_dispersion's_part_of_PBE0's_value_kJ_per_mol": 11.0}, "barrier": {"path": "One step, in the reactant's spin, in which a hydrogen moves from the alkyl group's second carbon to the ligand's donor atom, whose bond to that group breaks. No other mechanism was searched, and one may be faster.", "search": "It's the lowest found in 24 tries with the learned potential OrbMol-v2, refined in PBE0-D3(BJ). Only the potential's own saddle, which lies close by, was followed downhill to both sides.", "check_against_measurements": "This kind of step is unchecked, as the check had no such case. A check on 9 measured activation energies (of β-hydride elimination from alkyls of B, Al and Ga, and of the decay of SiH4, Si2H6 and GeH4) missed its marks, as only 5 gave a saddle in PBE0. With ωB97M-V added for such saddles, 9 of the same cases give one, and ωB97M-V is off by a mean of 10 kJ/mol (6.3%), and most on Si2H6, whose saddle lies under its products. Its changes between like molecules are 83% off, and too few are clear for a verdict.", "from_the_separate_reactants_to_the_saddle_without_tunnelling": {"enthalpy_at_298_K_kJ_per_mol": {"ωB97M-V": 265.6, "PBE0-D3(BJ)": 253.7, "r²SCAN-D4": 249.8, "ωB97M(2)": 268.6, "CCSD(T)": 264.8}, "agreement": "The 5 values agree on its sign. They span 19 kJ/mol, or 7% of ωB97M-V's.", "its_parts_kJ_per_mol": {"ωB97M-V electronic energy": 281.8, "spin–orbit shift": 0.0, "PBE0-D3(BJ) zero-point energy": -15.2, "heating to 298 K": -0.9}, "PBE0-D3(BJ)_entropy_at_298_K_J_per_mol_K": -12, "ωB97M-V_Gibbs_energy_at_1_bar_kJ_per_mol": {"298 K": 269, "500 K": 272, "700 K": 274}, "D3(BJ)_dispersion's_part_of_PBE0's_value_kJ_per_mol": -1.4}, "saddle_in_PBE0-D3(BJ)": {"imaginary_wavenumber_cm⁻¹": 1029, "breaking": [{"bond": "C–H", "length_Å": 1.721, "order": 0.3}, {"bond": "N–C", "length_Å": 1.553, "order": 0.87}], "forming": [{"bond": "N–H", "length_Å": 1.146, "order": 0.57}], "moving_hydrogen's_intrinsic_charge_e": 0.27, "centre's_intrinsic_charge_e": 1.21, "atoms_Å": "Zn 0.000 0.000 0.000; C -0.413 0.604 1.767; H -1.415 1.036 1.794; H 0.298 1.369 2.086; H -0.374 -0.220 2.481; C -1.482 1.021 -2.419; C -0.572 -0.082 -2.914; C 0.377 0.363 -3.969; N 0.440 -0.420 -1.785; H -2.062 0.733 -1.534; H -0.892 1.912 -2.184; H -2.193 1.298 -3.198; H -1.150 -1.000 -3.090; H 0.705 -0.428 -4.644; H 0.083 1.257 -4.515; H 1.154 0.187 -2.443; H 0.750 -1.379 -1.920"}}, "rates": {"method": "Transition-state theory for this one path, with no tunnelling or recrossing. It's capped where the step or its reverse would outrun the collisions of hard spheres 5 Å across. It's the forward rate alone, in the high-pressure limit, so a small molecule at a reactor's pressure can be far slower, and a surface far faster. The rates aren't checked against measurements, and an error of 10 kJ/mol changes one 8-fold at 300 °C. The methods share their entropies, whose error can be tenfold too, and isn't in the spread.", "200 °C": {"log10_of_the_rate_per_s": {"ωB97M-V": -16.9, "PBE0-D3(BJ)": -15.6, "r²SCAN-D4": -15.2, "ωB97M(2)": -17.3, "CCSD(T)": -16.9}, "spread_across_methods_in_powers_of_ten": 2.1, "in_ωB97M-V": {"set_by": "the saddle", "ΔH_kJ_per_mol": 265, "log10_of_the_prefactor_of_exp(−ΔH/RT)_per_s": 12.4}}, "300 °C": {"log10_of_the_rate_per_s": {"ωB97M-V": -11.7, "PBE0-D3(BJ)": -10.7, "r²SCAN-D4": -10.3, "ωB97M(2)": -12.0, "CCSD(T)": -11.7}, "spread_across_methods_in_powers_of_ten": 1.7, "in_ωB97M-V": {"set_by": "the saddle", "ΔH_kJ_per_mol": 265, "log10_of_the_prefactor_of_exp(−ΔH/RT)_per_s": 12.4}}, "400 °C": {"log10_of_the_rate_per_s": {"ωB97M-V": -8.1, "PBE0-D3(BJ)": -7.2, "r²SCAN-D4": -6.9, "ωB97M(2)": -8.3, "CCSD(T)": -8.0}, "spread_across_methods_in_powers_of_ten": 1.5, "in_ωB97M-V": {"set_by": "the saddle", "ΔH_kJ_per_mol": 265, "log10_of_the_prefactor_of_exp(−ΔH/RT)_per_s": 12.5}}}, "species": [{"species": "ZnMe(NHiPr)", "name": "(isopropylamido)(methyl)zinc", "formula": "C4H11NZn", "spin": "singlet", "starts_relaxed": {"by the learned potential": 32, "by DFT, until clearly higher": 1}, "in_PBE0-D3(BJ)": {"bonds_to_the_centre": [{"ligand": "Me", "count": 1, "distances_Å": {"Zn–C": 1.911}, "bond_order": 0.63, "relaxed_force_constant_N_per_m": 242, "ligand's_intrinsic_charge_e": -0.55}, {"ligand": "NHiPr", "count": 1, "distances_Å": {"Zn–N": 1.806}, "bond_order": 0.5, "relaxed_force_constant_N_per_m": 333, "ligand's_intrinsic_charge_e": -0.7}], "angles_degrees": {"C–Zn–N": [179]}, "centre's_charge_e": {"intrinsic": 1.25, "Bader": 0.93}, "dipole_moment_D": 0.17, "highest_filled_level_eV": -5.96, "orbital_gap_eV": 5.61, "zero_point_energy_kJ_per_mol": 380.9, "entropy_at_298_K_J_per_mol_K": 412, "strongest_harmonic_infrared_bands_[cm⁻¹,km/mol]": [[709, 57], [1306, 76], [2950, 61], [3111, 63], [3125, 52]], "atoms_Å": "Zn 0.000 0.000 0.000; C 0.793 0.662 1.607; H 0.043 1.108 2.264; H 1.535 1.430 1.376; H 1.296 -0.134 2.159; C -1.739 0.367 -3.508; C -0.491 -0.222 -2.863; C 0.644 0.785 -2.877; N -0.735 -0.666 -1.509; H -2.559 -0.354 -3.492; H -2.062 1.255 -2.958; H -1.558 0.646 -4.549; H -0.173 -1.077 -3.482; H 0.876 1.113 -3.891; H 0.370 1.673 -2.296; H 1.554 0.355 -2.448; H -1.504 -1.315 -1.453"}}, {"species": "ZnMe(NH2)", "name": "amido(methyl)zinc", "formula": "CH5NZn", "spin": "singlet", "starts_relaxed": {"by the learned potential": 24, "by DFT, until clearly higher": 3}, "in_PBE0-D3(BJ)": {"bonds_to_the_centre": [{"ligand": "Me", "count": 1, "distances_Å": {"Zn–C": 1.911}, "bond_order": 0.63, "relaxed_force_constant_N_per_m": 242, "ligand's_intrinsic_charge_e": -0.55}, {"ligand": "NH2", "count": 1, "distances_Å": {"Zn–N": 1.81}, "bond_order": 0.51, "relaxed_force_constant_N_per_m": 293, "ligand's_intrinsic_charge_e": -0.7}], "angles_degrees": {"C–Zn–N": [176]}, "centre's_charge_e": {"intrinsic": 1.25, "Bader": 0.93}, "dipole_moment_D": 0.81, "highest_filled_level_eV": -6.68, "orbital_gap_eV": 6.19, "zero_point_energy_kJ_per_mol": 157.3, "entropy_at_298_K_J_per_mol_K": 312, "strongest_harmonic_infrared_bands_[cm⁻¹,km/mol]": [[358, 133], [697, 71], [710, 29], [748, 48], [3132, 19]], "atoms_Å": "Zn 0.000 0.000 0.000; C -1.491 -1.169 0.247; H -1.197 -2.053 0.816; H -1.893 -1.505 -0.711; H -2.294 -0.671 0.795; N 1.392 1.151 -0.122; H 2.333 0.786 -0.125; H 1.346 1.907 -0.789"}}, {"species": "propene", "name": "propene", "formula": "C3H6", "smiles": "C=CC", "spin": "singlet"}], "run_times": ["search over shapes, conformers and spins, with the learned potential OrbMol-v2, 3 runs (8 to 17 atoms): 18 to 102 s each on 4 vCPUs (AMD EPYC).", "PBE0-D3(BJ) relaxations and vibrations, in the DFT code (17 atoms): 134 s on 8 vCPUs (AMD EPYC).", "single points in four functionals, with PBE0's charges and bond orders, in the DFT code, 2 runs (17 atoms): 106 to 126 s each on 8 vCPUs (AMD EPYC).", "PBE0-D3(BJ) relaxations and vibrations, in the DFT code, 2 runs (8 to 9 atoms): 12 to 79 s each on 4 vCPUs (AMD EPYC).", "single points in four functionals, with PBE0's charges and bond orders, in the DFT code, 2 runs (8 to 9 atoms): 27 to 48 s each on 4 vCPUs (AMD EPYC).", "CCSD(T) in a triple-zeta basis, and MP2 in a quadruple-zeta one, in the DFT code, 2 runs (17 atoms): 279 to 282 s each on 16 vCPUs (AMD EPYC).", "CCSD(T) in a triple-zeta basis, and MP2 in a quadruple-zeta one, in the DFT code, 2 runs (8 to 9 atoms): 7 to 17 s each on 8 vCPUs (AMD EPYC).", "search for the saddle point, with the learned potential OrbMol-v2 (17 atoms): 293 s on 4 vCPUs (AMD EPYC).", "PBE0-D3(BJ) saddle search and vibrations, in the DFT code (17 atoms): 88 s on 8 vCPUs (AMD EPYC)."]}